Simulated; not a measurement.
{"formula": "Hf4SnGe", "space_group": "P4/mcc", "property": "electric field gradients and quadrupole couplings", "method": {"name": "r²SCAN", "program": "dft", "known_error": "In our tests on 74 crystals, 83 quadrupole couplings of various elements lay typically 10% from the measured ones, and within 25% four times in five, though small ones can be far off."}, "notes": ["The gradients are for atoms at rest. Vzz is the tensor's principal value of largest size. A coupling is the size of eQVzz/h, for the isotope's tabulated quadrupole moment Q (Stone, IAEA, INDC(NDS)-0833, 2021).", "Spin–orbit coupling is left out, which can move the gradients at and beside Hf and Sn. In our tests it moved some heavy elements' by next to nothing, and Bi's in Bi₂Se₃ by over half."], "caution": "Some of these results are doubtful; see the notes after them.", "values": {"sites": {"Hf": {"Vzz_1e21_V_per_m2": 5.46, "asymmetry": 0.72, "isotope": "177Hf", "quadrupole_coupling_size_MHz": 445, "highest_NQR_line_MHz": 90.0}, "Sn": {"Vzz_1e21_V_per_m2": 16.7, "asymmetry": 0.0}, "Ge": {"Vzz_1e21_V_per_m2": 12.9, "asymmetry": 0.0, "Vzz_axis": "along c (towards a neighbouring Ge)", "isotope": "73Ge", "quadrupole_coupling_size_MHz": 61.2, "highest_NQR_line_MHz": 10.2}}}, "structure": {"cell": {"a": 6.73, "c": 5.466}, "sites": [["Hf", "8m", 0.1625, 0.3571, 0], ["Sn", "2a", 0, 0, 0.25], ["Ge", "2c", 0.5, 0.5, 0.25]], "relaxed_in": "r²SCAN", "starting_structure": "a calculated one from the Alexandria database"}, "ground_state": {"method": "r²SCAN", "program": "dft", "energy_above_hull_meV_per_atom": 52, "magnetic_order": "none"}, "notes_on_the_results": {"notes": ["By Löwdin's projections, Ge's p orbital along the axis of Vzz holds 0.86 electrons, and the two across it 1.14 each on average. These counts move charge from anions to cations, so they compare only between sites with like neighbours, and to about 0.03 electron. In our tests such counts followed large changes of a gradient, but not always those of about 10%.", "At Hf and Sn, a coarser mesh of k-points may change the gradient by up to a quarter, or by 0.04 × 10²¹ V/m² where it is small."]}, "run_times": {"this_property": ["r²SCAN single point with electric field gradients (12 atoms, 768 k-points): 28 s on 16 vCPUs (Intel Xeon).", "r²SCAN single point with electric field gradients (12 atoms, 360 k-points): 47 s on 4 vCPUs (Intel Xeon).", "r²SCAN single point (12 atoms, 360 k-points): 76 s on 4 vCPUs (Intel Xeon).", "Together these used 16 vCPU-minutes."]}}